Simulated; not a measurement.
{"formula": "Ba4SrInAl5", "space_group": "P-6m2", "property": "Bader charges", "method": {"name": "r²SCAN, with Bader's analysis of the density", "program": "our DFT code", "known_error": "In our tests on over 100 crystals, our DFT code's and VASP's mean charges of an element differed by 0.01 e in the median, and by about 0.3 e at most, in perchlorates, where our DFT code's match a calculation with all the electrons."}, "notes": ["Sites are numbered by element in the order of the structure's list, and are given only where an element's atoms differ by 0.05 e or more.", "A Bader charge is not an oxidation state: in a salt it's usually smaller, and in an alloy it also counts how the atoms share the space.", "Our own script averages the atoms' charges, and gives any maximum of the density on a bond between two like atoms of a non-metal or metalloid to those atoms.", "Electrons between the atoms, as in an electride, count as an atom's unless the density has a maximum there."], "values": {"mean_charges_e": {"Ba": 1.04, "Sr": 1.25, "In": -2.13, "Al": -0.66}, "charges_of_unlike_sites_e": {"Al1": -0.87, "Al2": -0.52}, "mean_basin_volumes_Å3": {"Ba": 31.0, "Sr": 24.7, "In": 63.1, "Al": 28.6}}, "structure": {"cell": {"a": 6.08, "c": 11.084}, "sites": [["Ba", "2g", 0, 0, 0.3279], ["Ba", "2h", "1/3", "2/3", 0.1999], ["Sr", "1e", "2/3", "1/3", 0], ["In", "1a", 0, 0, 0], ["Al", "2i", "2/3", "1/3", 0.3244], ["Al", "3k", 0.4873, 0.5127, 0.5]], "relaxed_in": "r²SCAN", "starting_structure": "a calculated one from the Open Quantum Materials Database"}, "ground_state": {"method": "r²SCAN", "program": "our DFT code", "energy_above_hull_meV_per_atom": 0, "magnetic_order": "none"}, "run_times": {"this_property": ["Our DFT code, r²SCAN single point with Bader charges (11 atoms, 320 k-points): 30 s on 4 vCPUs (AMD EPYC)."]}}